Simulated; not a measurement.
{"formula": "Fe3Ni", "space_group": "Pm-3n", "property": "optical response and colour of a metal", "method": {"name": "r²SCAN", "program": "dft", "known_error": "In our tests on 21 metals, its reflectance near 633 nm missed the measured one by 4 percentage points in the median, but by 19 to 28 in copper, TiN and AuAl₂, and in an earlier test by 38 in VN."}, "notes": ["The spectrum is that of independent particles, without local fields or spin–orbit coupling. The free electrons' damping isn't calculated, but taken as 0.1 eV. The transitions between bands are smeared by 0.1 eV, and their lifetimes, which would smooth peaks and dips, are left out.", "A reflectance is a flat surface's at normal incidence, and the colour is that of its mirror reflection in daylight. They and ε are means over polarisations. The film is free-standing and has that mean ε, and the sunlight is AM1.5G. The sphere is far smaller than the wavelength, and a value for a range is a mean over photon energy.", "These are the figures of the magnetic order that is given, and can change much with that order. The plasma energy and colour can be far off if the moments are false.", "The lowest plasmon is taken as the first energy at which ε₁ rises through zero with an ε₂ under 2, or under 5 if that zero is sharp.", "The remaining notes are on the crystal's structure and ground state.", "r²SCAN puts the magnetic metals Cr, Fe and Co too low in energy beside many of their compounds, so one that has been made can seem unstable, most of all where that element is among its competing phases.", "r²SCAN can give a metal moments that are too large, or that the real one lacks, and can choose the wrong order."], "values": {"unscreened_plasma_energy_of_free_electrons_eV": 5.91, "lowest_plasmon_eV": null, "interband_onset_eV": null, "reflectance_percent": {"450 nm": 60, "550 nm": 60, "633 nm": 63, "650 nm": 64}, "permittivity_at_633_nm": {"ε1": -7.3, "ε2": 25}, "interband_ε2": {"0.5 eV": 29, "0.75 eV": 29, "1 eV": 17, "1.25 eV": 27, "1.5 eV": 34, "2 eV": 24, "3 eV": 14, "5 eV": 5.7}, "plasmonic_quality_−ε1/ε2_at_633_nm": 0.3, "colour_CIELAB": {"L*": 82, "a*": 1, "b*": 1, "C*": 1}, "sunlight_absorbed_by_an_opaque_piece_percent": 35, "daylight_through_a_10_nm_film_percent": 18, "absorption_of_a_small_sphere_in_water_um2_per_um3": {"400 to 700 nm": 13, "700 to 1350 nm": 4.5}, "mean_interband_ε2_from_800_to_2500_nm": 26}, "structure": {"cell": {"a": 4.538}, "sites": [["Fe", "6c", 0.25, 0, 0.5], ["Ni", "2a", 0, 0, 0]], "relaxed_in": "r²SCAN", "starting_structure": "a calculated one from the Alexandria database"}, "ground_state": {"method": "r²SCAN", "program": "dft", "energy_above_hull_meV_per_atom": 40, "magnetic_order": "ferromagnetic"}, "notes_on_the_results": {"notes": ["The mean ε₁ first rises through zero at 1.15 eV, but with an ε₂ of 22 that is too damped to count as a plasmon. The mean ε has no plasmon up to 24 eV.", "Up to 8 eV, the mean ε₂ of the transitions between bands has local peaks of 37 at 1.6 eV and 4.3 at 7.4 eV. It is already over 1 at 0.3 eV, the lowest energy that is looked at, so no onset is given.", "The absorption of a small sphere of it in water has no strong, clear peak between 0.5 and 5 eV, but rises to 94 μm² per μm³ by 5 eV. The sphere's plasmon needs ε₁ near −3.5 and a small ε₂.", "The remaining notes are on the crystal's structure and ground state.", "Another structure of this formula, one built by analogy with a form of Fe₃Co, in space group P4/mmm, lies 15 meV per atom below the crystal."]}, "run_times": {"this_property": ["r²SCAN single point with independent-particle optics (8 atoms, 11×11×11 k-mesh, 150 bands, k·p interpolation between the k-points, spin-polarised): 2.3 min on 4 vCPUs (Intel Xeon)."]}}